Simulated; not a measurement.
{"material": "amorphous CaZrO₃ on GaN", "family": "amorphous insulators on GaN and silicon carbide", "design": {"channel": "GaN", "host": "Ca", "guest": "Zr", "share": 0.5, "nitrogen": 0}, "what": "one periodic stack of amorphous CaZrO₃ and GaN(0001), with two interfaces", "formula": "Ca22Ga120Zr22H18N120O75", "method": "Quenched from the melt with the learned potential PET-MAD, and partly relaxed in r²SCAN with the channel's inner planes held. The barriers use this stack's line-up, HSE06 edges for the channel, and dielectric-dependent PBE0 edges for the vibrating glass. The channel is two mirrored halves, whose backs are capped with hydrogen and face each other across a gap.", "check_against_measurements": {"summary": "Barriers for holes were compared with 18 photoemission values from three groups, mostly of simple oxides on GaN. A change of insulator within one group's values was 0.63 eV off, against 1.03 eV for predicting no change, but among the metal oxides alone it was hardly better than predicting no change. Barriers for electrons failed the same check (1.6 eV off, no better than no change), and oxynitrides, the interface's own dipole and the other properties are unchecked.", "properties": {"barrier for holes": {"bar": "missed, with an error in a change of 0.63 eV, where 0.5 was allowed and predicting no change gives 1.03", "least_change_taken_as_resolved": "0.65 eV"}}, "failed": {"barrier for electrons": "an error in a change of 1.63 eV, against a bar of 0.50 and 1.60 for predicting no change"}}, "known_limit": "Against 12 measured cases on GaN and SiC, ten of this method's conduction edges were within about 0.8 eV, as often high as low. MgO's was about 3 eV too low, and that of an oxide of Al and Ti 1.5 eV too high. So a change in the barrier for electrons between insulators was no better than predicting none.", "caveats": ["By our own rule, a cell is partly crystallised if its cations' strongest Bragg peak is over half a perfect crystal's. Glassy ones have 0.15 to 0.4 of it, and some lie between.", "The hybrid's gaps of these glasses can miss those of real films by about 2 eV either way. Silica's is 9.9 eV against a measured 8.9 (Afanas'ev and Stesmans, 2000), and MgO's barriers on GaN are 2.3 eV for holes and 0.1 for electrons, against a measured 1.2 and 2.8 (Supardan and colleagues, 2019)."], "against_photoemission": "This very pair wasn't compared. In the check's ZrO₂ on GaN, the insulator's conduction edge over the channel's valence edge is 0.32 eV below one group's measured value, and the barrier for holes is 0.75 eV above one group's measured value. This design may miss by another amount.", "quench_ps": 13.8, "partly_crystallised": false, "strongest_bragg_peak_of_the_cations": 0.268, "barriers_ev": {"electrons": 2.376, "holes": 0.322}, "r2scan_gap_at_one_k_point_ev": 2.058, "largest_force_left_ev_angstrom": 0.593, "structure_from_learned_potential": {"lattice_angstrom": [[9.567, 5.524, 0.0], [-9.567, 5.524, 0.0], [0.0, 0.0, 47.756]], "sites_fractional": [["Ga", 0.9978, 0.5024, 0.5896], ["Ga", 0.1688, 0.8309, 0.5887], ["Ga", 0.0018, 0.0023, 0.5794], ["Ga", 0.166, 0.3385, 0.5873], ["Ga", 0.3364, 0.6656, 0.5878], ["Ga", 0.3343, 0.1666, 0.5863], ["Ga", 0.499, 0.498, 0.5865], ["Ga", 0.6693, 0.8348, 0.5884], ["Ga", 0.5014, 0.9997, 0.5796], ["Ga", 0.6676, 0.3377, 0.5887], ["Ga", 0.8278, 0.6664, 0.5885], ["Ga", 0.8392, 0.1708, 0.5916], ["N", 0.1678, 0.6658, 0.5748], ["N", 0.3325, 0.9982, 0.5736], ["N", 0.1679, 0.1706, 0.5731], ["N", 0.3334, 0.5007, 0.5733], ["N", 0.5025, 0.8334, 0.5734], ["N", 0.5006, 0.3312, 0.5734], ["N", 0.6643, 0.6672, 0.5737], ["N", 0.8353, 0.0049, 0.5741], ["N", 0.6705, 0.1682, 0.5755], ["N", 0.8334, 0.5031, 0.5741], ["N", 0.0019, 0.8332, 0.5751], ["N", 0.9979, 0.3356, 0.575], ["Ga", 0.1664, 0.6654, 0.5338], ["Ga", 0.3314, 0.9995, 0.5322], ["Ga", 0.1684, 0.1694, 0.532], ["Ga", 0.3335, 0.5002, 0.5329], ["Ga", 0.5, 0.8309, 0.5323], ["Ga", 0.5011, 0.3338, 0.533], ["Ga", 0.6665, 0.6665, 0.5333], ["Ga", 0.8313, 0.001, 0.5327], ["Ga", 0.6699, 0.1697, 0.5332], ["Ga", 0.8338, 0.5004, 0.5337], ["Ga", 0.9997, 0.8306, 0.5328], ["Ga", 0.9995, 0.334, 0.534], ["N", 0.0, 0.5, 0.5197], ["N", 0.1667, 0.8333, 0.5197], ["N", 0.0, 0.0, 0.5197], ["N", 0.1667, 0.3333, 0.5197], ["N", 0.3333, 0.6667, 0.5197], ["N", 0.3333, 0.1667, 0.5197], ["N", 0.5, 0.5, 0.5197], ["N", 0.6667, 0.8333, 0.5197], ["N", 0.5, 0.0, 0.5197], ["N", 0.6667, 0.3333, 0.5197], ["N", 0.8333, 0.6667, 0.5197], ["N", 0.8333, 0.1667, 0.5197], ["Ga", 0.0, 0.5, 0.4787], ["Ga", 0.1667, 0.8333, 0.4787], ["Ga", 0.0, 0.0, 0.4787], ["Ga", 0.1667, 0.3333, 0.4787], ["Ga", 0.3333, 0.6667, 0.4787], ["Ga", 0.3333, 0.1667, 0.4787], ["Ga", 0.5, 0.5, 0.4787], ["Ga", 0.6667, 0.8333, 0.4787], ["Ga", 0.5, 0.0, 0.4787], ["Ga", 0.6667, 0.3333, 0.4787], ["Ga", 0.8333, 0.6667, 0.4787], ["Ga", 0.8333, 0.1667, 0.4787], ["N", 0.1667, 0.6667, 0.4653], ["N", 0.3333, 1.0, 0.4653], ["N", 0.1667, 0.1667, 0.4653], ["N", 0.3333, 0.5, 0.4653], ["N", 0.5, 0.8333, 0.4653], ["N", 0.5, 0.3333, 0.4653], ["N", 0.6667, 0.6667, 0.4653], ["N", 0.8333, 1.0, 0.4653], ["N", 0.6667, 0.1667, 0.4653], ["N", 0.8333, 0.5, 0.4653], ["N", 0.0, 0.8333, 0.4653], ["N", 1.0, 0.3333, 0.4653], ["Ga", 0.1667, 0.6667, 0.4244], ["Ga", 0.3333, 1.0, 0.4244], ["Ga", 0.1667, 0.1667, 0.4244], ["Ga", 0.3333, 0.5, 0.4244], ["Ga", 0.5, 0.8333, 0.4244], ["Ga", 0.5, 0.3333, 0.4244], ["Ga", 0.6667, 0.6667, 0.4244], ["Ga", 0.8333, 1.0, 0.4244], ["Ga", 0.6667, 0.1667, 0.4244], ["Ga", 0.8333, 0.5, 0.4244], ["Ga", 0.0, 0.8333, 0.4244], ["Ga", 1.0, 0.3333, 0.4244], ["N", 0.0, 0.5, 0.411], ["N", 0.1667, 0.8333, 0.411], ["N", 0.0, 0.0, 0.411], ["N", 0.1667, 0.3333, 0.411], ["N", 0.3333, 0.6667, 0.411], ["N", 0.3333, 0.1667, 0.411], ["N", 0.5, 0.5, 0.411], ["N", 0.6667, 0.8333, 0.411], ["N", 0.5, 0.0, 0.411], ["N", 0.6667, 0.3333, 0.411], ["N", 0.8333, 0.6667, 0.411], ["N", 0.8333, 0.1667, 0.411], ["Ga", 0.0, 0.5, 0.37], ["Ga", 0.1667, 0.8333, 0.37], ["Ga", 0.0, 0.0, 0.37], ["Ga", 0.1667, 0.3333, 0.37], ["Ga", 0.3333, 0.6667, 0.37], ["Ga", 0.3333, 0.1667, 0.37], ["Ga", 0.5, 0.5, 0.37], ["Ga", 0.6667, 0.8333, 0.37], ["Ga", 0.5, 0.0, 0.37], ["Ga", 0.6667, 0.3333, 0.37], ["Ga", 0.8333, 0.6667, 0.37], ["Ga", 0.8333, 0.1667, 0.37], ["N", 0.1667, 0.6667, 0.3566], ["N", 0.3333, 1.0, 0.3566], ["N", 0.1667, 0.1667, 0.3566], ["N", 0.3333, 0.5, 0.3566], ["N", 0.5, 0.8333, 0.3566], ["N", 0.5, 0.3333, 0.3566], ["N", 0.6667, 0.6667, 0.3566], ["N", 0.8333, 1.0, 0.3566], ["N", 0.6667, 0.1667, 0.3566], ["N", 0.8333, 0.5, 0.3566], ["N", 0.0, 0.8333, 0.3566], ["N", 1.0, 0.3333, 0.3566], ["H", 0.3333, 1.0, 0.3352], ["H", 0.1667, 0.1667, 0.3352], ["H", 0.3333, 0.5, 0.3352], ["H", 0.5, 0.8333, 0.3352], ["H", 0.6667, 0.6667, 0.3352], ["H", 0.6667, 0.1667, 0.3352], ["H", 0.8333, 0.5, 0.3352], ["H", 0.0, 0.8333, 0.3352], ["H", 1.0, 0.3333, 0.3352], ["Ga", 0.0029, 0.499, 0.9998], ["Ga", 0.1684, 0.8338, 0.0092], ["Ga", 0.0065, 0.0032, 0.9981], ["Ga", 0.171, 0.3342, 0.9996], ["Ga", 0.3429, 0.6679, 0.9986], ["Ga", 0.3367, 0.1708, 0.9987], ["Ga", 0.505, 0.501, 0.0077], ["Ga", 0.6711, 0.8359, 0.9985], ["Ga", 0.4996, 0.9977, 0.9975], ["Ga", 0.674, 0.3368, 0.9977], ["Ga", 0.8375, 0.6679, 0.9988], ["Ga", 0.8372, 0.1661, 0.0009], ["N", 0.1733, 0.6669, 0.0129], ["N", 0.3359, 0.0035, 0.0134], ["N", 0.1706, 0.1687, 0.0133], ["N", 0.3365, 0.5, 0.0141], ["N", 0.5035, 0.835, 0.0132], ["N", 0.5058, 0.3335, 0.0134], ["N", 0.6723, 0.6685, 0.0137], ["N", 0.8395, 0.9998, 0.0133], ["N", 0.6665, 0.1662, 0.0122], ["N", 0.8377, 0.5021, 0.0133], ["N", 0.0009, 0.8347, 0.014], ["N", 0.0056, 0.3352, 0.014], ["Ga", 0.1673, 0.6639, 0.055], ["Ga", 0.3368, 0.0031, 0.055], ["Ga", 0.1667, 0.1667, 0.0539], ["Ga", 0.3318, 0.4997, 0.0552], ["Ga", 0.5009, 0.8341, 0.0536], ["Ga", 0.5011, 0.3314, 0.0548], ["Ga", 0.6693, 0.6693, 0.0549], ["Ga", 0.8343, 0.0001, 0.0539], ["Ga", 0.6666, 0.1666, 0.0534], ["Ga", 0.8335, 0.4999, 0.0538], ["Ga", 0.9976, 0.8339, 0.0552], ["Ga", 0.0006, 0.3331, 0.0544], ["N", 0.0, 0.5, 0.0678], ["N", 0.1667, 0.8333, 0.0678], ["N", 0.0, 0.0, 0.0678], ["N", 0.1667, 0.3333, 0.0678], ["N", 0.3333, 0.6667, 0.0678], ["N", 0.3333, 0.1667, 0.0678], ["N", 0.5, 0.5, 0.0678], ["N", 0.6667, 0.8333, 0.0678], ["N", 0.5, 0.0, 0.0678], ["N", 0.6667, 0.3333, 0.0678], ["N", 0.8333, 0.6667, 0.0678], ["N", 0.8333, 0.1667, 0.0678], ["Ga", 0.0, 0.5, 0.1088], ["Ga", 0.1667, 0.8333, 0.1088], ["Ga", 0.0, 0.0, 0.1088], ["Ga", 0.1667, 0.3333, 0.1088], ["Ga", 0.3333, 0.6667, 0.1088], ["Ga", 0.3333, 0.1667, 0.1088], ["Ga", 0.5, 0.5, 0.1088], ["Ga", 0.6667, 0.8333, 0.1088], ["Ga", 0.5, 0.0, 0.1088], ["Ga", 0.6667, 0.3333, 0.1088], ["Ga", 0.8333, 0.6667, 0.1088], ["Ga", 0.8333, 0.1667, 0.1088], ["N", 0.1667, 0.6667, 0.1222], ["N", 0.3333, 1.0, 0.1222], ["N", 0.1667, 0.1667, 0.1222], ["N", 0.3333, 0.5, 0.1222], ["N", 0.5, 0.8333, 0.1222], ["N", 0.5, 0.3333, 0.1222], ["N", 0.6667, 0.6667, 0.1222], ["N", 0.8333, 1.0, 0.1222], ["N", 0.6667, 0.1667, 0.1222], ["N", 0.8333, 0.5, 0.1222], ["N", 0.0, 0.8333, 0.1222], ["N", 1.0, 0.3333, 0.1222], ["Ga", 0.1667, 0.6667, 0.1632], ["Ga", 0.3333, 1.0, 0.1632], ["Ga", 0.1667, 0.1667, 0.1632], ["Ga", 0.3333, 0.5, 0.1632], ["Ga", 0.5, 0.8333, 0.1632], ["Ga", 0.5, 0.3333, 0.1632], ["Ga", 0.6667, 0.6667, 0.1632], ["Ga", 0.8333, 1.0, 0.1632], ["Ga", 0.6667, 0.1667, 0.1632], ["Ga", 0.8333, 0.5, 0.1632], ["Ga", 0.0, 0.8333, 0.1632], ["Ga", 1.0, 0.3333, 0.1632], ["N", 0.0, 0.5, 0.1766], ["N", 0.1667, 0.8333, 0.1766], ["N", 0.0, 0.0, 0.1766], ["N", 0.1667, 0.3333, 0.1766], ["N", 0.3333, 0.6667, 0.1766], ["N", 0.3333, 0.1667, 0.1766], ["N", 0.5, 0.5, 0.1766], ["N", 0.6667, 0.8333, 0.1766], ["N", 0.5, 0.0, 0.1766], ["N", 0.6667, 0.3333, 0.1766], ["N", 0.8333, 0.6667, 0.1766], ["N", 0.8333, 0.1667, 0.1766], ["Ga", 0.0, 0.5, 0.2175], ["Ga", 0.1667, 0.8333, 0.2175], ["Ga", 0.0, 0.0, 0.2175], ["Ga", 0.1667, 0.3333, 0.2175], ["Ga", 0.3333, 0.6667, 0.2175], ["Ga", 0.3333, 0.1667, 0.2175], ["Ga", 0.5, 0.5, 0.2175], ["Ga", 0.6667, 0.8333, 0.2175], ["Ga", 0.5, 0.0, 0.2175], ["Ga", 0.6667, 0.3333, 0.2175], ["Ga", 0.8333, 0.6667, 0.2175], ["Ga", 0.8333, 0.1667, 0.2175], ["N", 0.1667, 0.6667, 0.2309], ["N", 0.3333, 1.0, 0.2309], ["N", 0.1667, 0.1667, 0.2309], ["N", 0.3333, 0.5, 0.2309], ["N", 0.5, 0.8333, 0.2309], ["N", 0.5, 0.3333, 0.2309], ["N", 0.6667, 0.6667, 0.2309], ["N", 0.8333, 1.0, 0.2309], ["N", 0.6667, 0.1667, 0.2309], ["N", 0.8333, 0.5, 0.2309], ["N", 0.0, 0.8333, 0.2309], ["N", 1.0, 0.3333, 0.2309], ["H", 0.3333, 1.0, 0.2523], ["H", 0.1667, 0.1667, 0.2523], ["H", 0.3333, 0.5, 0.2523], ["H", 0.5, 0.8333, 0.2523], ["H", 0.6667, 0.6667, 0.2523], ["H", 0.6667, 0.1667, 0.2523], ["H", 0.8333, 0.5, 0.2523], ["H", 0.0, 0.8333, 0.2523], ["H", 1.0, 0.3333, 0.2523], ["Zr", 0.3881, 0.2066, 0.7667], ["Ca", 0.5169, 0.3109, 0.925], ["O", 0.7815, 0.0253, 0.8024], ["O", 0.6567, 0.4995, 0.6759], ["O", 0.3074, 0.1516, 0.6238], ["O", 0.0325, 0.6816, 0.9135], ["Zr", 0.0859, 0.6808, 0.7069], ["O", 0.6759, 0.8288, 0.9616], ["O", 0.3383, 0.3443, 0.9149], ["O", 0.0609, 0.3214, 0.7977], ["O", 0.3361, 0.3013, 0.7335], ["O", 0.7523, 0.6261, 0.7863], ["Zr", 0.5565, 0.5906, 0.7601], ["Ca", 0.7623, 0.3662, 0.8758], ["Zr", 0.8595, 0.5332, 0.9358], ["O", 0.7171, 0.505, 0.9067], ["O", 0.2521, 0.7738, 0.8526], ["O", 0.0074, 0.4842, 0.8629], ["Ca", 0.6394, 0.6154, 0.8755], ["Ca", 0.8598, 0.9946, 0.6526], ["O", 0.5703, 0.1863, 0.8966], ["Ca", 0.6592, 0.1597, 0.6515], ["O", 0.0084, 0.0778, 0.732], ["Zr", 0.7437, 0.9815, 0.8739], ["O", 0.5279, 0.2214, 0.7249], ["O", 0.0353, 0.1885, 0.9144], ["Ca", 0.3169, 0.555, 0.7156], ["Zr", 0.6591, 0.4191, 0.806], ["Ca", 0.0367, 0.38, 0.6584], ["O", 0.9485, 0.6729, 0.6786], ["Zr", 0.1578, 0.2057, 0.7068], ["O", 0.6888, 0.8508, 0.6253], ["Ca", 0.734, 0.9751, 0.7239], ["O", 0.4523, 0.953, 0.6642], ["O", 0.8653, 0.3553, 0.9164], ["O", 0.2344, 0.8771, 0.6937], ["O", 0.549, 0.9257, 0.8598], ["O", 0.6546, 0.1147, 0.6974], ["O", 0.7943, 0.8406, 0.8818], ["Zr", 0.4479, 0.0199, 0.708], ["O", 0.3762, 0.5719, 0.766], ["O", 0.2384, 0.6901, 0.7337], ["O", 0.7187, 0.0058, 0.9129], ["O", 0.8099, 0.6614, 0.6264], ["Ca", 0.6026, 0.6647, 0.6523], ["O", 0.8467, 0.4411, 0.795], ["O", 0.3616, 0.432, 0.6806], ["O", 0.3226, 0.8077, 0.9082], ["O", 0.746, 0.8501, 0.6869], ["O", 0.3649, 0.2015, 0.6808], ["Ca", 0.199, 0.9976, 0.6587], ["Ca", 0.1053, 0.3218, 0.8736], ["O", 0.1809, 0.344, 0.9607], ["Ca", 0.2977, 0.4055, 0.8065], ["O", 0.9865, 0.5116, 0.6278], ["O", 0.9041, 0.1457, 0.8534], ["Ca", 0.0152, 0.3216, 0.7528], ["Zr", 0.3392, 0.5148, 0.9295], ["Zr", 0.1868, 0.1549, 0.933], ["O", 0.1797, 0.2377, 0.8399], ["O", 0.6922, 0.805, 0.7603], ["Zr", 0.0106, 0.141, 0.8181], ["Zr", 0.7548, 0.3155, 0.719], ["O", 0.1066, 0.3496, 0.7084], ["Ca", 0.8414, 0.8858, 0.9315], ["O", 0.0385, 0.0039, 0.9603], ["Zr", 0.8233, 0.5164, 0.6501], ["O", 0.19, 0.8366, 0.627], ["Ca", 0.7912, 0.6965, 0.7071], ["Ca", 0.3897, 0.9954, 0.8791], ["O", 0.8572, 0.6791, 0.961], ["Ca", 0.5153, 0.8333, 0.9334], ["Zr", 0.4213, 0.7634, 0.8346], ["O", 0.364, 0.687, 0.6257], ["O", 0.2342, 0.0357, 0.9107], ["Zr", 0.2995, 0.8158, 0.7657], ["O", 0.7891, 0.1974, 0.7458], ["O", 0.712, 0.4764, 0.7358], ["O", 0.2883, 0.5602, 0.8351], ["O", 0.3449, 0.1887, 0.9612], ["O", 0.6847, 0.3575, 0.9595], ["O", 0.4344, 0.8573, 0.7973], ["Ca", 0.6313, 0.074, 0.7817], ["O", 0.2176, 0.1669, 0.7846], ["O", 0.6562, 0.4492, 0.845], ["Zr", 0.5019, 0.3831, 0.7033], ["O", 0.4689, 0.9819, 0.96], ["O", 0.8459, 0.1706, 0.6299], ["O", 0.4951, 0.9317, 0.7388], ["O", 0.9853, 0.7542, 0.7359], ["O", 0.3572, 0.6469, 0.9613], ["O", 0.5432, 0.5807, 0.719], ["Zr", 0.7555, 0.8365, 0.801], ["Zr", 0.9041, 0.5902, 0.7642], ["O", 0.1866, 0.6103, 0.6788], ["O", 0.1719, 0.3425, 0.6256], ["O", 0.9625, 0.9365, 0.8054], ["O", 0.6005, 0.7322, 0.8289], ["O", 0.096, 0.1317, 0.6671], ["O", 0.2949, 0.9929, 0.7539], ["O", 0.1704, 0.49, 0.9091], ["O", 0.6776, 0.3408, 0.6266], ["O", 0.1027, 0.6974, 0.7831], ["O", 0.9557, 0.4876, 0.7339], ["Ca", 0.0698, 0.5254, 0.8189], ["O", 0.4899, 0.4128, 0.785], ["Zr", 0.3188, 0.3174, 0.6452], ["Zr", 0.9981, 0.3221, 0.9386], ["Ca", 0.6671, 0.1537, 0.9356], ["O", 0.4966, 0.6437, 0.9073], ["O", 0.5425, 0.2124, 0.7928], ["Zr", 0.2918, 0.7711, 0.6519], ["Zr", 0.1513, 0.6482, 0.8871], ["Ca", 0.2284, 0.8764, 0.9394], ["O", 0.8521, 0.1788, 0.963], ["Ca", 0.0683, 0.958, 0.7633], ["O", 0.4767, 0.4718, 0.6243], ["O", 0.8332, 0.3687, 0.6789], ["O", 0.0049, 0.4953, 0.9616]]}, "structure_after_r2scan": {"lattice_angstrom": [[9.567, 5.524, 0.0], [-9.567, 5.524, 0.0], [0.0, 0.0, 47.756]], "sites_fractional": [["Ga", 0.994, 0.5015, 0.5906], ["Ga", 0.1656, 0.8305, 0.5889], ["Ga", 0.9999, 0.002, 0.5802], ["Ga", 0.1641, 0.3382, 0.5887], ["Ga", 0.3333, 0.6656, 0.5883], ["Ga", 0.3336, 0.1688, 0.5876], ["Ga", 0.497, 0.4981, 0.5868], ["Ga", 0.6663, 0.8331, 0.589], ["Ga", 0.4991, 0.9992, 0.5803], ["Ga", 0.6647, 0.3363, 0.5892], ["Ga", 0.8244, 0.6641, 0.589], ["Ga", 0.836, 0.1692, 0.5922], ["N", 0.1646, 0.6652, 0.5751], ["N", 0.3305, 0.9993, 0.5741], ["N", 0.1665, 0.1707, 0.5738], ["N", 0.3306, 0.5004, 0.5737], ["N", 0.4998, 0.8327, 0.5736], ["N", 0.499, 0.3316, 0.5736], ["N", 0.6623, 0.6667, 0.5737], ["N", 0.8329, 0.0035, 0.5744], ["N", 0.6683, 0.1677, 0.5754], ["N", 0.8306, 0.5014, 0.5743], ["N", 0.9986, 0.8321, 0.5752], ["N", 0.9961, 0.335, 0.5756], ["Ga", 0.1658, 0.6651, 0.5342], ["Ga", 0.3313, 0.9999, 0.5327], ["Ga", 0.1684, 0.1698, 0.5327], ["Ga", 0.333, 0.5001, 0.5334], ["Ga", 0.4998, 0.831, 0.5327], ["Ga", 0.5009, 0.3338, 0.5334], ["Ga", 0.6661, 0.6663, 0.5335], ["Ga", 0.8311, 0.001, 0.5332], ["Ga", 0.6697, 0.1696, 0.5335], ["Ga", 0.8335, 0.5002, 0.534], ["Ga", 0.9992, 0.8306, 0.5331], ["Ga", 0.9994, 0.3341, 0.5346], ["N", 0.0, 0.5, 0.5197], ["N", 0.1667, 0.8333, 0.5197], ["N", 0.0, 0.0, 0.5197], ["N", 0.1667, 0.3333, 0.5197], ["N", 0.3333, 0.6667, 0.5197], ["N", 0.3333, 0.1667, 0.5197], ["N", 0.5, 0.5, 0.5197], ["N", 0.6667, 0.8333, 0.5197], ["N", 0.5, 0.0, 0.5197], ["N", 0.6667, 0.3333, 0.5197], ["N", 0.8333, 0.6667, 0.5197], ["N", 0.8333, 0.1667, 0.5197], ["Ga", 0.0, 0.5, 0.4787], ["Ga", 0.1667, 0.8333, 0.4787], ["Ga", 0.0, 0.0, 0.4787], ["Ga", 0.1667, 0.3333, 0.4787], ["Ga", 0.3333, 0.6667, 0.4787], ["Ga", 0.3333, 0.1667, 0.4787], ["Ga", 0.5, 0.5, 0.4787], ["Ga", 0.6667, 0.8333, 0.4787], ["Ga", 0.5, 0.0, 0.4787], ["Ga", 0.6667, 0.3333, 0.4787], ["Ga", 0.8333, 0.6667, 0.4787], ["Ga", 0.8333, 0.1667, 0.4787], ["N", 0.1667, 0.6667, 0.4653], ["N", 0.3333, 1.0, 0.4653], ["N", 0.1667, 0.1667, 0.4653], ["N", 0.3333, 0.5, 0.4653], ["N", 0.5, 0.8333, 0.4653], ["N", 0.5, 0.3333, 0.4653], ["N", 0.6667, 0.6667, 0.4653], ["N", 0.8333, 1.0, 0.4653], ["N", 0.6667, 0.1667, 0.4653], ["N", 0.8333, 0.5, 0.4653], ["N", 0.0, 0.8333, 0.4653], ["N", 1.0, 0.3333, 0.4653], ["Ga", 0.1667, 0.6667, 0.4244], ["Ga", 0.3333, 1.0, 0.4244], ["Ga", 0.1667, 0.1667, 0.4244], ["Ga", 0.3333, 0.5, 0.4244], ["Ga", 0.5, 0.8333, 0.4244], ["Ga", 0.5, 0.3333, 0.4244], ["Ga", 0.6667, 0.6667, 0.4244], ["Ga", 0.8333, 1.0, 0.4244], ["Ga", 0.6667, 0.1667, 0.4244], ["Ga", 0.8333, 0.5, 0.4244], ["Ga", 0.0, 0.8333, 0.4244], ["Ga", 1.0, 0.3333, 0.4244], ["N", 0.0, 0.5, 0.411], ["N", 0.1667, 0.8333, 0.411], ["N", 0.0, 0.0, 0.411], ["N", 0.1667, 0.3333, 0.411], ["N", 0.3333, 0.6667, 0.411], ["N", 0.3333, 0.1667, 0.411], ["N", 0.5, 0.5, 0.411], ["N", 0.6667, 0.8333, 0.411], ["N", 0.5, 0.0, 0.411], ["N", 0.6667, 0.3333, 0.411], ["N", 0.8333, 0.6667, 0.411], ["N", 0.8333, 0.1667, 0.411], ["Ga", 0.0, 0.5, 0.37], ["Ga", 0.1667, 0.8333, 0.37], ["Ga", 0.0, 0.0, 0.37], ["Ga", 0.1667, 0.3333, 0.37], ["Ga", 0.3333, 0.6667, 0.37], ["Ga", 0.3333, 0.1667, 0.37], ["Ga", 0.5, 0.5, 0.37], ["Ga", 0.6667, 0.8333, 0.37], ["Ga", 0.5, 0.0, 0.37], ["Ga", 0.6667, 0.3333, 0.37], ["Ga", 0.8333, 0.6667, 0.37], ["Ga", 0.8333, 0.1667, 0.37], ["N", 0.1667, 0.6667, 0.3566], ["N", 0.3333, 1.0, 0.3566], ["N", 0.1667, 0.1667, 0.3566], ["N", 0.3333, 0.5, 0.3566], ["N", 0.5, 0.8333, 0.3566], ["N", 0.5, 0.3333, 0.3566], ["N", 0.6667, 0.6667, 0.3566], ["N", 0.8333, 1.0, 0.3566], ["N", 0.6667, 0.1667, 0.3566], ["N", 0.8333, 0.5, 0.3566], ["N", 0.0, 0.8333, 0.3566], ["N", 1.0, 0.3333, 0.3566], ["H", 0.3333, 1.0, 0.3352], ["H", 0.1667, 0.1667, 0.3352], ["H", 0.3333, 0.5, 0.3352], ["H", 0.5, 0.8333, 0.3352], ["H", 0.6667, 0.6667, 0.3352], ["H", 0.6667, 0.1667, 0.3352], ["H", 0.8333, 0.5, 0.3352], ["H", 0.0, 0.8333, 0.3352], ["H", 1.0, 0.3333, 0.3352], ["Ga", 0.0005, 0.4988, 0.9998], ["Ga", 0.1686, 0.8342, 0.009], ["Ga", 0.007, 0.0031, 0.9987], ["Ga", 0.1699, 0.3342, 0.9993], ["Ga", 0.3425, 0.6675, 0.9983], ["Ga", 0.3359, 0.1713, 0.9989], ["Ga", 0.5038, 0.5009, 0.0071], ["Ga", 0.6691, 0.8362, 0.998], ["Ga", 0.4983, 0.9971, 0.997], ["Ga", 0.672, 0.3355, 0.9975], ["Ga", 0.8368, 0.6666, 0.9992], ["Ga", 0.8359, 0.1646, 0.0], ["N", 0.1724, 0.6666, 0.0127], ["N", 0.3358, 0.004, 0.0134], ["N", 0.1704, 0.1697, 0.0136], ["N", 0.3354, 0.4996, 0.0141], ["N", 0.5018, 0.8345, 0.0132], ["N", 0.5055, 0.334, 0.0135], ["N", 0.6711, 0.669, 0.0132], ["N", 0.8389, 0.9995, 0.0132], ["N", 0.6665, 0.1655, 0.0119], ["N", 0.8357, 0.5002, 0.0136], ["N", 0.0009, 0.8344, 0.0142], ["N", 0.0036, 0.3342, 0.0136], ["Ga", 0.1673, 0.6638, 0.0547], ["Ga", 0.3369, 0.0033, 0.0547], ["Ga", 0.1667, 0.167, 0.0539], ["Ga", 0.3316, 0.4995, 0.0549], ["Ga", 0.5008, 0.8342, 0.0535], ["Ga", 0.5013, 0.3318, 0.0546], ["Ga", 0.669, 0.6694, 0.0546], ["Ga", 0.8341, 0.0001, 0.0536], ["Ga", 0.6667, 0.1665, 0.053], ["Ga", 0.833, 0.4994, 0.0538], ["Ga", 0.9977, 0.8339, 0.0551], ["Ga", 0.0001, 0.3326, 0.054], ["N", 0.0, 0.5, 0.0678], ["N", 0.1667, 0.8333, 0.0678], ["N", 0.0, 0.0, 0.0678], ["N", 0.1667, 0.3333, 0.0678], ["N", 0.3333, 0.6667, 0.0678], ["N", 0.3333, 0.1667, 0.0678], ["N", 0.5, 0.5, 0.0678], ["N", 0.6667, 0.8333, 0.0678], ["N", 0.5, 0.0, 0.0678], ["N", 0.6667, 0.3333, 0.0678], ["N", 0.8333, 0.6667, 0.0678], ["N", 0.8333, 0.1667, 0.0678], ["Ga", 0.0, 0.5, 0.1088], ["Ga", 0.1667, 0.8333, 0.1088], ["Ga", 0.0, 0.0, 0.1088], ["Ga", 0.1667, 0.3333, 0.1088], ["Ga", 0.3333, 0.6667, 0.1088], ["Ga", 0.3333, 0.1667, 0.1088], ["Ga", 0.5, 0.5, 0.1088], ["Ga", 0.6667, 0.8333, 0.1088], ["Ga", 0.5, 0.0, 0.1088], ["Ga", 0.6667, 0.3333, 0.1088], ["Ga", 0.8333, 0.6667, 0.1088], ["Ga", 0.8333, 0.1667, 0.1088], ["N", 0.1667, 0.6667, 0.1222], ["N", 0.3333, 1.0, 0.1222], ["N", 0.1667, 0.1667, 0.1222], ["N", 0.3333, 0.5, 0.1222], ["N", 0.5, 0.8333, 0.1222], ["N", 0.5, 0.3333, 0.1222], ["N", 0.6667, 0.6667, 0.1222], ["N", 0.8333, 1.0, 0.1222], ["N", 0.6667, 0.1667, 0.1222], ["N", 0.8333, 0.5, 0.1222], ["N", 0.0, 0.8333, 0.1222], ["N", 1.0, 0.3333, 0.1222], ["Ga", 0.1667, 0.6667, 0.1632], ["Ga", 0.3333, 1.0, 0.1632], ["Ga", 0.1667, 0.1667, 0.1632], ["Ga", 0.3333, 0.5, 0.1632], ["Ga", 0.5, 0.8333, 0.1632], ["Ga", 0.5, 0.3333, 0.1632], ["Ga", 0.6667, 0.6667, 0.1632], ["Ga", 0.8333, 1.0, 0.1632], ["Ga", 0.6667, 0.1667, 0.1632], ["Ga", 0.8333, 0.5, 0.1632], ["Ga", 0.0, 0.8333, 0.1632], ["Ga", 1.0, 0.3333, 0.1632], ["N", 0.0, 0.5, 0.1766], ["N", 0.1667, 0.8333, 0.1766], ["N", 0.0, 0.0, 0.1766], ["N", 0.1667, 0.3333, 0.1766], ["N", 0.3333, 0.6667, 0.1766], ["N", 0.3333, 0.1667, 0.1766], ["N", 0.5, 0.5, 0.1766], ["N", 0.6667, 0.8333, 0.1766], ["N", 0.5, 0.0, 0.1766], ["N", 0.6667, 0.3333, 0.1766], ["N", 0.8333, 0.6667, 0.1766], ["N", 0.8333, 0.1667, 0.1766], ["Ga", 0.0, 0.5, 0.2175], ["Ga", 0.1667, 0.8333, 0.2175], ["Ga", 0.0, 0.0, 0.2175], ["Ga", 0.1667, 0.3333, 0.2175], ["Ga", 0.3333, 0.6667, 0.2175], ["Ga", 0.3333, 0.1667, 0.2175], ["Ga", 0.5, 0.5, 0.2175], ["Ga", 0.6667, 0.8333, 0.2175], ["Ga", 0.5, 0.0, 0.2175], ["Ga", 0.6667, 0.3333, 0.2175], ["Ga", 0.8333, 0.6667, 0.2175], ["Ga", 0.8333, 0.1667, 0.2175], ["N", 0.1667, 0.6667, 0.2309], ["N", 0.3333, 1.0, 0.2309], ["N", 0.1667, 0.1667, 0.2309], ["N", 0.3333, 0.5, 0.2309], ["N", 0.5, 0.8333, 0.2309], ["N", 0.5, 0.3333, 0.2309], ["N", 0.6667, 0.6667, 0.2309], ["N", 0.8333, 1.0, 0.2309], ["N", 0.6667, 0.1667, 0.2309], ["N", 0.8333, 0.5, 0.2309], ["N", 0.0, 0.8333, 0.2309], ["N", 1.0, 0.3333, 0.2309], ["H", 0.3333, 1.0, 0.2523], ["H", 0.1667, 0.1667, 0.2523], ["H", 0.3333, 0.5, 0.2523], ["H", 0.5, 0.8333, 0.2523], ["H", 0.6667, 0.6667, 0.2523], ["H", 0.6667, 0.1667, 0.2523], ["H", 0.8333, 0.5, 0.2523], ["H", 0.0, 0.8333, 0.2523], ["H", 1.0, 0.3333, 0.2523], ["Zr", 0.3709, 0.1994, 0.7671], ["Ca", 0.5083, 0.2966, 0.9243], ["O", 0.7342, 0.9913, 0.8168], ["O", 0.6435, 0.4958, 0.6775], ["O", 0.3132, 0.1622, 0.625], ["O", 0.0182, 0.6773, 0.9131], ["Zr", 0.0701, 0.6737, 0.7073], ["O", 0.6721, 0.8409, 0.9611], ["O", 0.3391, 0.3462, 0.9151], ["O", 0.0317, 0.3051, 0.7984], ["O", 0.3145, 0.2922, 0.7339], ["O", 0.7392, 0.6234, 0.7886], ["Zr", 0.5223, 0.6076, 0.769], ["Ca", 0.7498, 0.353, 0.8748], ["Zr", 0.8485, 0.5284, 0.9353], ["O", 0.7028, 0.4949, 0.9069], ["O", 0.2256, 0.7632, 0.852], ["O", 0.9829, 0.4821, 0.8638], ["Ca", 0.6223, 0.5974, 0.8759], ["Ca", 0.844, 0.9844, 0.6547], ["O", 0.5602, 0.1702, 0.8956], ["Ca", 0.6495, 0.1538, 0.6529], ["O", 0.9908, 0.0678, 0.7332], ["Zr", 0.7145, 0.9801, 0.8666], ["O", 0.5101, 0.211, 0.7241], ["O", 0.0268, 0.1829, 0.9156], ["Ca", 0.3016, 0.5454, 0.7165], ["Zr", 0.6376, 0.4115, 0.8062], ["Ca", 0.0236, 0.3739, 0.6591], ["O", 0.9299, 0.6636, 0.6796], ["Zr", 0.14, 0.188, 0.7071], ["O", 0.6789, 0.8443, 0.6259], ["Ca", 0.7135, 0.9623, 0.7263], ["O", 0.4346, 0.9522, 0.6645], ["O", 0.8566, 0.3492, 0.9166], ["O", 0.219, 0.8717, 0.6944], ["O", 0.5111, 0.8959, 0.8583], ["O", 0.6405, 0.0993, 0.6989], ["O", 0.7565, 0.8279, 0.8591], ["Zr", 0.4331, 0.0073, 0.7094], ["O", 0.3291, 0.5597, 0.7694], ["O", 0.2228, 0.6826, 0.7333], ["O", 0.7037, 0.99, 0.9079], ["O", 0.7996, 0.653, 0.6264], ["Ca", 0.5851, 0.6586, 0.654], ["O", 0.8246, 0.4325, 0.796], ["O", 0.3796, 0.4625, 0.6802], ["O", 0.3051, 0.8002, 0.9082], ["O", 0.7226, 0.8375, 0.6888], ["O", 0.3423, 0.2123, 0.6825], ["Ca", 0.2024, 0.0043, 0.6588], ["Ca", 0.0884, 0.3273, 0.8728], ["O", 0.1773, 0.3443, 0.9606], ["Ca", 0.2719, 0.3877, 0.8089], ["O", 0.9757, 0.5077, 0.6285], ["O", 0.8795, 0.1676, 0.8555], ["Ca", 0.0034, 0.3114, 0.7525], ["Zr", 0.3338, 0.5144, 0.9286], ["Zr", 0.1874, 0.1596, 0.9332], ["O", 0.1457, 0.2197, 0.8417], ["O", 0.6693, 0.8192, 0.7693], ["Zr", 0.9758, 0.1321, 0.8205], ["Zr", 0.7389, 0.3007, 0.7199], ["O", 0.0969, 0.3386, 0.7071], ["Ca", 0.8483, 0.9503, 0.9337], ["O", 0.0416, 0.0071, 0.9611], ["Zr", 0.8075, 0.5091, 0.6513], ["O", 0.1802, 0.8364, 0.6271], ["Ca", 0.7744, 0.6878, 0.7089], ["Ca", 0.3714, 0.9836, 0.8778], ["O", 0.8593, 0.673, 0.962], ["Ca", 0.5033, 0.8298, 0.9313], ["Zr", 0.3857, 0.7351, 0.8332], ["O", 0.3541, 0.6878, 0.6262], ["O", 0.2296, 0.0375, 0.911], ["Zr", 0.2741, 0.8042, 0.7659], ["O", 0.7725, 0.1846, 0.7482], ["O", 0.6993, 0.46, 0.7354], ["O", 0.2448, 0.5333, 0.8402], ["O", 0.3447, 0.195, 0.9617], ["O", 0.6792, 0.3506, 0.9594], ["O", 0.4022, 0.8434, 0.7983], ["Ca", 0.6127, 0.0477, 0.7842], ["O", 0.2048, 0.1607, 0.7858], ["O", 0.6358, 0.437, 0.8457], ["Zr", 0.4943, 0.3888, 0.7073], ["O", 0.4665, 0.9813, 0.9597], ["O", 0.8362, 0.1639, 0.6304], ["O", 0.4772, 0.9178, 0.7402], ["O", 0.9677, 0.744, 0.7369], ["O", 0.3591, 0.6435, 0.9613], ["O", 0.5314, 0.5764, 0.7278], ["Zr", 0.7384, 0.8119, 0.8115], ["Zr", 0.882, 0.5762, 0.764], ["O", 0.1697, 0.6046, 0.6788], ["O", 0.1664, 0.3413, 0.627], ["O", 0.9433, 0.9396, 0.8061], ["O", 0.5269, 0.6644, 0.8194], ["O", 0.0766, 0.114, 0.6676], ["O", 0.2767, 0.9849, 0.7544], ["O", 0.1599, 0.4862, 0.9095], ["O", 0.6668, 0.3327, 0.6271], ["O", 0.0805, 0.6831, 0.7836], ["O", 0.9414, 0.4758, 0.7345], ["Ca", 0.0385, 0.5116, 0.819], ["O", 0.4707, 0.4098, 0.7853], ["Zr", 0.319, 0.3262, 0.6473], ["Zr", 0.9958, 0.3264, 0.9386], ["Ca", 0.6633, 0.1445, 0.9339], ["O", 0.4899, 0.6428, 0.9062], ["O", 0.5277, 0.2047, 0.7926], ["Zr", 0.2767, 0.7664, 0.6524], ["Zr", 0.1353, 0.6418, 0.886], ["Ca", 0.2013, 0.8638, 0.9381], ["O", 0.85, 0.1677, 0.9618], ["Ca", 0.046, 0.9495, 0.7654], ["O", 0.4721, 0.4728, 0.6243], ["O", 0.8156, 0.3565, 0.6793], ["O", 0.9993, 0.4926, 0.9618]]}, "definitions": "The barrier for holes is the channel's valence edge less the insulator's, and that for electrons is the insulator's conduction edge less the channel's. By our own rule, the glass's valence edge passes over one filled level for every 20 anions, which in oxides usually puts it 0.2 to 0.7 eV under the highest, and with nitrogen can put it further. Its conduction edge passes over up to as many empty levels that are spread over fewer than ten atoms.", "run_times": ["r²SCAN and HSE06 on the channel's crystal (4 atoms): 11 s on 16 vCPUs (Intel Xeon).", "melt, quench and vibrations of the glass with PET-MAD, 6 runs (105 atoms): 1,659 to 1,747 s each on 4 vCPUs (AMD EPYC).", "r²SCAN relaxation of the glass in the DFT code, 6 runs (105 atoms): 138 to 1,186 s each on 16 vCPUs (AMD EPYC, Intel Xeon).", "levels of the glass in the DFT code, once with HSE06 and twice with dielectric-dependent PBE0, 6 runs (105 atoms): 215 to 471 s each on 16 vCPUs (AMD EPYC, Intel Xeon).", "melt and quench of the insulator on the channel with PET-MAD, 10 runs (287 atoms): 703 to 1,582 s each on 16 vCPUs (AMD EPYC, Intel Xeon).", "r²SCAN relaxation of the stack in the DFT code, 10 runs (377 atoms): 319 to 1,016 s each on 16 vCPUs (AMD EPYC, Intel Xeon)."]}